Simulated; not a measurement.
{"material": "amorphous SiO₂/largely crystalline HfO₂ with an oxide layer of 75% Zr and 25% Pm", "family": "dipole layers between amorphous silica and largely crystalline hafnia", "design": {"dopant": "Zr", "codopant": "Pm", "share": 25}, "added_cations_1e14_per_cm2": {"Pm": 1.81, "Zr": 5.44}, "method": "Learned potentials made this structure. NEP89 quenched the two films, and PET-MAD relaxed them, and then, with every mass set to 25 u, melted the middle of the stack at 5000 K, held it at 3200 K for 4.5 ps, cooled it to 1400 K in 9 ps and then to 100 K, and relaxed it. r²SCAN in our DFT code at 500 eV (PAW, Γ point, dipole correction) then relaxed it for up to 12 steps, towards 0.12 eV/Å. Atoms tagged 0 stayed where the potentials put them, and those tagged 2 moved as one body. The undoped stacks' and crystalline oxides' values were calculated beforehand in our DFT code, with the same PAW files. A threshold shift is the vacuum step of a blank, which is the same stack with a layer of HfO₂, less this stack's. The learned potential is poor for open 4f shells, so it melted La in place of Pm, and only the DFT relaxation tells the two apart. There Pm is trivalent, with its 4f electrons held in the core, so their levels are left out of the gap.", "check_against_measurements": "This method missed its check: for six elements, differences between mean shifts were 0.32 V off, where 0.25 was allowed and predicting no change gives 0.44. That supports a large change's direction, and not its size. The other quantities are unchecked. No measured shift was compared for Pm. No measured shift was compared for Zr.", "limits": "There is no silicon channel, gate metal or fixed charge, and the layer was put at the interface by hand. The potentials have no explicit long-range electrostatics. PET-MAD's energies favour large dipoles more than r²SCAN's do, so it probably exaggerates differences between layers. The slab's free faces can set its gap. The melt's height is fixed by an assumed volume for each oxide, which the added thickness mostly repeats.", "note": "This is one small glass. Its step scatters from glass to glass by 0.6 to 1.2 V, depending on the layer, so only the mean of many is a prediction. A state's shares are as our DFT code divides it among the atoms, and another division would give other shares.", "caution": "Some of these results are doubtful; see the notes after them.", "zero_of_the_shifts": "The blank only adds HfO₂ to HfO₂, which should shift nothing, yet its vacuum step lies 0.26 ± 0.05 V from that of the stack with no layer, for an unknown cause. So the zero of these shifts is unsure by about that much, and those from the blank were mostly more negative than the measured ones. This layer's mean shift is negative from the blank and positive from the stack with no layer, so the calculation doesn't show which way it moves a threshold.", "threshold_shift_of_all_cells_V": {"mean": -0.224, "standard_error": 0.069, "cells": 126, "mean_from_the_stack_with_no_layer": 0.037}, "r2SCAN": {"vacuum_step_hafnia_less_silica_eV": -1.953, "slab_gap_eV": 4.287, "highest_filled_state_shares": {"O": 0.95, "Si": 0.03, "Hf": 0.0, "Zr": 0.0, "Pm": 0.01}, "lowest_empty_state_shares": {"O": 0.39, "Si": 0.0, "Hf": 0.59, "Zr": 0.02, "Pm": 0.0}, "threshold_shift_V": 0.368, "largest_force_left_eV_per_angstrom": 0.139, "dopants": {"Pm": {"effective_coordination_number": 5.38, "oxygen_bond_angstrom": 2.398, "share_of_its_oxygens_on_Si": 0.33, "share_of_its_oxygens_on_Hf": 0.75}, "Zr": {"effective_coordination_number": 5.09, "oxygen_bond_angstrom": 2.058, "share_of_its_oxygens_on_Si": 0.32, "share_of_its_oxygens_on_Hf": 0.64}}, "Si_O_Si_bridges": 42, "oxygens_on_one_Si": 12, "O_O_bonds": 0}, "structure_from_the_learned_potentials": {"cell_angstrom": [10.5, 10.5, 29.0], "elements": "O O Si O O O O Si O O O Si O O O Si O Si Si O O O O O O O Si O Si Si O O O Si O O Si O Si O Si O O O O Si O O Si O Si O O O O Si O O Si O O Si Si O O Si Si O Si Si O O O Hf O Hf O Hf Hf Hf Hf Hf O O O O O Hf O O O O O O O Hf O Hf O Hf O Hf O O Hf O Hf O Hf O O O Hf O O O O Hf O O O O O Hf O Hf Hf O O O Hf O Hf O O O O Hf O Hf O O O O Zr O O O Pm O Pm O Zr O O Zr O O Zr O O O O O Zr Zr O", "tags": "01110110011110011111010011011001010100000110011000001100011110110000110111122212122222121112121122212221112212111122212212121121121111112222212111111111111111111111111", "positions_angstrom": [[8.967, 6.445, 8.144], [8.904, 4.612, 17.981], [1.103, 3.182, 11.803], [4.938, 6.905, 9.604], [9.405, 0.626, 8.03], [7.738, 3.148, 11.798], [9.103, 4.815, 10.178], [9.169, 3.607, 6.275], [5.308, 5.463, 5.316], [4.8, 9.503, 13.89], [8.244, 8.167, 12.797], [7.512, 7.126, 11.815], [3.377, 8.02, 11.491], [7.286, 8.563, 7.908], [1.901, 3.538, 7.557], [0.056, 0.279, 12.006], [7.278, 0.361, 9.5], [2.033, 4.33, 8.963], [8.873, 0.025, 9.416], [2.631, 9.596, 9.593], [4.008, 9.13, 7.396], [3.622, 4.719, 9.139], [6.119, 5.39, 7.749], [0.86, 5.498, 8.817], [5.441, 9.362, 10.517], [4.163, 1.6, 14.037], [3.455, 10.267, 8.392], [6.836, 1.73, 13.891], [2.55, 9.409, 11.184], [6.698, 5.622, 6.197], [3.082, 10.198, 5.235], [9.56, 0.577, 10.748], [2.336, 0.606, 7.568], [9.665, 5.013, 16.552], [7.866, 4.524, 5.85], [10.21, 3.897, 12.272], [9.377, 0.523, 6.403], [7.292, 7.122, 5.841], [1.704, 3.716, 5.954], [3.676, 7.601, 5.101], [1.979, 0.696, 5.973], [1.015, 9.48, 11.675], [5.89, 7.184, 12.004], [3.804, 6.419, 7.281], [4.608, 0.813, 8.915], [3.692, 0.126, 13.488], [5.786, 1.476, 11.344], [8.884, 2.026, 5.951], [8.414, 7.812, 8.818], [9.402, 3.874, 7.86], [4.685, 5.792, 8.472], [0.396, 0.261, 5.826], [1.561, 3.488, 10.267], [1.002, 1.6, 12.017], [2.661, 4.949, 5.391], [9.754, 5.168, 8.765], [0.123, 4.007, 5.593], [8.113, 5.685, 12.394], [6.431, 2.472, 12.496], [2.226, 3.71, 12.823], [7.757, 7.307, 10.233], [7.172, 8.71, 6.274], [8.78, 4.366, 11.679], [3.395, 0.106, 11.9], [8.358, 9.813, 5.905], [4.127, 9.036, 5.78], [3.829, 6.07, 5.698], [2.122, 2.226, 5.397], [4.906, 7.869, 10.904], [5.763, 0.41, 10.091], [5.762, 9.239, 5.608], [9.407, 8.975, 9.279], [0.426, 9.73, 20.279], [7.407, 2.917, 18.332], [0.55, 1.056, 16.344], [3.921, 9.374, 22.364], [0.419, 5.493, 23.844], [2.168, 1.538, 23.468], [3.664, 8.269, 18.475], [7.416, 4.13, 22.374], [5.792, 5.673, 19.735], [2.169, 6.79, 23.472], [9.159, 5.54, 21.893], [7.421, 7.938, 23.899], [9.156, 0.289, 21.881], [0.418, 7.936, 23.895], [3.844, 9.568, 20.164], [0.418, 4.127, 22.37], [7.424, 9.605, 20.268], [5.694, 9.24, 18.363], [7.396, 1.531, 19.845], [5.671, 8.26, 22.084], [9.39, 7.185, 18.697], [2.168, 5.539, 21.889], [2.007, 9.601, 18.184], [0.212, 8.298, 17.641], [7.416, 2.685, 23.897], [7.418, 9.376, 22.364], [9.165, 3.014, 22.081], [9.038, 5.596, 19.829], [9.168, 8.26, 22.08], [0.417, 9.375, 22.366], [7.413, 0.243, 23.839], [1.804, 7.149, 18.67], [7.553, 8.267, 18.771], [0.555, 1.724, 19.666], [9.164, 1.539, 23.467], [5.667, 3.013, 22.083], [2.141, 0.43, 19.779], [5.67, 5.542, 21.891], [3.952, 1.593, 19.93], [7.406, 6.892, 20.279], [0.647, 2.547, 17.721], [0.307, 6.745, 13.98], [3.92, 0.24, 23.837], [2.17, 3.01, 22.078], [0.419, 2.683, 23.89], [9.28, 0.522, 19.732], [5.666, 0.29, 21.879], [3.919, 7.934, 23.895], [7.461, 4.276, 20.142], [2.169, 8.26, 22.08], [9.147, 9.643, 18.268], [5.67, 6.789, 23.477], [5.672, 4.266, 18.236], [5.658, 1.627, 15.695], [5.666, 1.536, 23.467], [8.528, 5.551, 15.54], [3.948, 4.304, 20.176], [0.41, 0.242, 23.837], [5.662, 0.364, 19.693], [4.082, 6.755, 19.678], [2.239, 5.495, 19.716], [9.476, 8.609, 15.946], [1.618, 8.474, 16.063], [4.252, 0.125, 16.303], [7.415, 5.493, 23.855], [9.167, 6.79, 23.476], [3.915, 2.682, 23.897], [3.919, 4.126, 22.371], [2.166, 0.287, 21.884], [2.486, 1.576, 17.842], [3.918, 5.492, 23.846], [9.174, 1.909, 18.067], [5.527, 8.954, 15.65], [6.8, 7.475, 15.173], [4.209, 7.69, 16.633], [2.158, 4.092, 18.238], [6.061, 5.445, 16.08], [5.658, 1.673, 18.008], [8.925, 0.86, 15.269], [0.376, 4.783, 20.204], [3.97, 2.989, 18.427], [3.366, 5.546, 14.796], [9.766, 0.148, 13.383], [3.757, 3.71, 14.005], [6.874, 10.446, 15.949], [10.492, 3.698, 16.159], [1.736, 6.673, 15.216], [0.309, 6.214, 16.692], [6.481, 6.672, 18.001], [2.3, 10.31, 14.239], [4.382, 3.272, 16.033], [5.434, 3.719, 12.955], [8.894, 7.391, 14.524], [2.255, 10.493, 16.205], [7.184, 2.904, 16.306]]}, "structure_after_r2SCAN": {"cell_angstrom": [10.5, 10.5, 29.0], "elements": "O O Si O O O O Si O O O Si O O O Si O Si Si O O O O O O O Si O Si Si O O O Si O O Si O Si O Si O O O O Si O O Si O Si O O O O Si O O Si O O Si Si O O Si Si O Si Si O O O Hf O Hf O Hf Hf Hf Hf Hf O O O O O Hf O O O O O O O Hf O Hf O Hf O Hf O O Hf O Hf O Hf O O O Hf O O O O Hf O O O O O Hf O Hf Hf O O O Hf O Hf O O O O Hf O Hf O O O O Zr O O O Pm O Pm O Zr O O Zr O O Zr O O O O O Zr Zr O", "tags": "01110110011110011111010011011001010100000110011000001100011110110000110111122212122222121112121122212221112212111122212212121121121111112222212111111111111111111111111", "positions_angstrom": [[8.967, 6.445, 8.144], [9.116, 4.289, 17.761], [1.152, 3.148, 11.783], [4.956, 6.899, 9.594], [9.405, 0.626, 8.03], [7.799, 3.128, 11.712], [9.136, 4.831, 10.186], [9.169, 3.607, 6.275], [5.308, 5.463, 5.316], [5.141, 9.459, 13.676], [8.317, 8.121, 12.785], [7.544, 7.116, 11.802], [3.412, 7.992, 11.487], [7.286, 8.563, 7.908], [1.901, 3.538, 7.557], [0.099, 0.259, 11.977], [7.292, 0.348, 9.472], [2.034, 4.336, 8.956], [8.885, 0.019, 9.413], [2.64, 9.537, 9.557], [4.008, 9.13, 7.396], [3.62, 4.726, 9.141], [6.119, 5.39, 7.749], [0.86, 5.498, 8.817], [5.479, 9.335, 10.484], [4.262, 1.439, 13.941], [3.455, 10.267, 8.392], [6.997, 1.602, 13.751], [2.572, 9.369, 11.146], [6.698, 5.622, 6.197], [3.082, 10.198, 5.235], [9.57, 0.567, 10.748], [2.336, 0.606, 7.568], [9.853, 4.621, 16.301], [7.866, 4.524, 5.85], [10.252, 3.846, 12.272], [9.377, 0.523, 6.403], [7.292, 7.122, 5.841], [1.704, 3.716, 5.954], [3.676, 7.601, 5.101], [1.979, 0.696, 5.973], [1.044, 9.455, 11.637], [5.924, 7.155, 11.983], [3.804, 6.419, 7.281], [4.608, 0.813, 8.915], [3.904, -0.045, 13.343], [5.817, 1.456, 11.294], [8.884, 2.026, 5.951], [8.414, 7.812, 8.818], [9.402, 3.874, 7.86], [4.685, 5.792, 8.472], [0.396, 0.261, 5.826], [1.573, 3.478, 10.25], [1.072, 1.563, 11.967], [2.661, 4.949, 5.391], [9.754, 5.168, 8.765], [0.123, 4.007, 5.593], [8.169, 5.664, 12.4], [6.535, 2.402, 12.418], [2.287, 3.678, 12.795], [7.77, 7.292, 10.226], [7.172, 8.71, 6.274], [8.841, 4.344, 11.668], [3.476, 0.066, 11.792], [8.358, 9.813, 5.905], [4.127, 9.036, 5.78], [3.829, 6.07, 5.698], [2.122, 2.226, 5.397], [4.94, 7.853, 10.89], [5.778, 0.383, 10.052], [5.762, 9.239, 5.608], [9.411, 8.968, 9.28], [0.67, 9.37, 20.046], [7.62, 2.594, 18.181], [0.723, 0.674, 16.195], [4.162, 9.019, 22.134], [0.661, 5.138, 23.614], [2.409, 1.182, 23.238], [3.904, 7.946, 18.263], [7.658, 3.775, 22.144], [6.015, 5.348, 19.502], [2.411, 6.434, 23.242], [9.4, 5.185, 21.663], [7.662, 7.583, 23.669], [9.398, -0.066, 21.651], [0.66, 7.58, 23.665], [4.102, 9.225, 19.949], [0.66, 3.772, 22.14], [7.653, 9.236, 20.027], [5.943, 8.925, 18.102], [7.619, 1.189, 19.674], [5.913, 7.904, 21.854], [9.66, 6.849, 18.584], [2.409, 5.184, 21.659], [2.287, 9.268, 17.998], [0.409, 7.996, 17.532], [7.658, 2.33, 23.667], [7.66, 9.021, 22.135], [9.407, 2.658, 21.851], [9.282, 5.236, 19.613], [9.409, 7.904, 21.851], [0.659, 9.02, 22.136], [7.655, -0.112, 23.609], [2.04, 6.809, 18.432], [7.798, 7.913, 18.497], [0.784, 1.37, 19.44], [9.406, 1.184, 23.237], [5.908, 2.658, 21.853], [2.394, 0.106, 19.561], [5.912, 5.187, 21.661], [4.185, 1.247, 19.696], [7.626, 6.537, 20.014], [0.867, 2.2, 17.516], [0.416, 6.518, 13.816], [4.162, -0.115, 23.608], [2.412, 2.655, 21.848], [0.66, 2.328, 23.66], [9.501, 0.192, 19.528], [5.907, -0.065, 21.649], [4.161, 7.579, 23.665], [7.696, 3.923, 19.934], [2.41, 7.905, 21.85], [9.379, 9.343, 18.087], [5.912, 6.434, 23.247], [5.92, 3.943, 18.034], [5.838, 1.356, 15.508], [5.908, 1.181, 23.238], [8.69, 5.148, 15.31], [4.167, 3.953, 19.943], [0.652, -0.113, 23.607], [5.902, 0.017, 19.458], [4.302, 6.392, 19.431], [2.464, 5.151, 19.468], [9.457, 7.961, 16.038], [1.601, 8.229, 15.867], [4.478, -0.108, 16.106], [7.657, 5.138, 23.625], [9.409, 6.435, 23.247], [4.157, 2.327, 23.667], [4.16, 3.771, 22.142], [2.407, -0.068, 21.655], [2.708, 1.255, 17.618], [4.16, 5.137, 23.616], [9.371, 1.588, 17.873], [5.773, 8.712, 15.422], [6.87, 7.088, 14.977], [4.25, 7.642, 16.338], [2.367, 3.752, 18.002], [6.354, 5.026, 15.899], [5.908, 1.364, 17.815], [9.062, 0.962, 15.198], [0.614, 4.411, 19.983], [4.198, 2.67, 18.188], [3.558, 5.323, 14.767], [9.865, 0.142, 13.377], [3.849, 3.527, 13.941], [7.129, 10.233, 15.725], [10.548, 3.217, 15.901], [1.878, 6.448, 15.027], [0.567, 5.721, 16.46], [6.639, 6.358, 17.745], [2.58, 9.928, 14.085], [4.609, 3.038, 15.939], [5.558, 3.631, 12.963], [8.99, 7.06, 14.374], [2.467, 10.148, 16.034], [7.409, 2.649, 16.132]]}, "notes_on_the_results": {"known_limit": "Where our DFT code holds a lanthanide's 4f shell in the core, it uses pslibrary's PAW files with an added f projector. That projector was set by agreement with VASP, so a repeat in VASP isn't wholly independent. "}, "run_times": ["melt and quench of 2 cells with the learned potential PET-MAD, 64 runs (167 atoms): 2,367 to 5,759 s each on 4 vCPUs (AMD EPYC, Intel Xeon).", "r²SCAN relaxation in our DFT code, 127 runs (167 atoms): 127 to 958 s each on 16 vCPUs (AMD EPYC, Intel Xeon).", "HSE06 single point in our DFT code, 4 runs (167 atoms): 510 to 1,216 s each on 16 vCPUs (AMD EPYC, Intel Xeon)."]}